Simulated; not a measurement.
{"formula": "Tl3Y3HfS8", "space_group": "R-3m", "property": "relaxed structure and formation energy", "method": {"name": "r²SCAN+rVV10", "program": "our DFT code"}, "notes": ["A learned potential took the relaxation's first steps, and DFT finished it. No distortion of lower symmetry was looked for, except any that an order of spins or orbitals brings, so the crystal may be unstable against one.", "The values with spin–orbit coupling rest on a further run, with no atom moved. All the others leave it out. In our tests on six compounds, our DFT code and VASP differed by 0.01 eV per atom on average in the coupling's effect on the formation energy.", "The hull is built from a list of measured and predicted phases of these elements, in the same method. Most of those were relaxed by a learned potential and then loosely by DFT, which in a few left the potential's cell as it was.", "In our tests the cohesive energies of 22 transition metals missed by 0.4 eV per atom on average, and a compound carries its elements' errors in proportion.", "Without spin–orbit coupling, which lowers free atoms of Tl, Pb, Bi and Po, the cohesive energy is too high.", "A label such as S1 counts that element's sites, in the structure's order.", "Our list of phases has no other structure of this formula, so none was compared.", "The gap in r²SCAN+rVV10 is typically 20 to 30% too narrow, by our tests."], "values": {"formation_energy_eV_per_atom": -1.743, "energy_above_hull_meV_per_atom": 8, "cohesive_energy_eV_per_atom": 5.17, "band_gap_eV": 1.38, "gap_is_direct": true, "least_direct_gap_eV": 1.38, "density_g_per_cm3": 5.48, "volume_Å3_per_atom": 26.57, "magnetic_order": "none", "formation_energy_with_spin_orbit_eV_per_atom": -1.71, "band_gap_with_spin_orbit_eV": 1.33, "least_direct_gap_with_spin_orbit_eV": 1.33, "dimensions_of_bonding": 3, "is_polar": false, "nearest_neighbours_Å": {"Hf–S": 2.58, "Y–S": 2.71, "Tl–S": 3.19}, "neighbours": {"Tl": "6 S at 3.19 Å", "Y": "6 S (2 at 2.71 and 4 at 2.74 Å) [YS₆ octahedron, angles 82 to 98°]", "Hf": "6 S at 2.58 Å [HfS₆ octahedron]", "S1": "3 Y at 2.71 Å and 3 Tl at 3.19 Å", "S2": "1 Hf at 2.58 Å, 2 Y at 2.74 Å and 2 Tl at 3.19 Å"}, "shortest_distances_of_other_pairs_Å": {"Tl–Tl": 3.91, "Y–Y": 3.91, "Y–Hf": 3.91}, "lowest_mixture_of_other_formulas": [{"formula": "TlYS2", "space_group": "R-3m", "share_of_atoms": 0.8, "formation_energy_eV_per_atom": -1.736, "structure_is_from": "the Materials Project"}, {"formula": "HfS2", "space_group": "P-3m1", "share_of_atoms": 0.2, "formation_energy_eV_per_atom": -1.806, "structure_is_from": "the Materials Project"}], "energy_above_that_mixture_meV_per_atom": 8}, "structure": {"cell": {"a": 7.827, "c": 22.537}, "sites": [["Tl", "9d", 0.5, 0, 0.5], ["Y", "9e", 0.5, 0, 0], ["Hf", "3a", 0, 0, 0], ["S", "6c", 0, 0, 0.2667], ["S", "18h", 0.1572, 0.8428, 0.0643]], "relaxed_in": "r²SCAN+rVV10", "before_relaxation": {"source": "a calculated one from the Alexandria database", "space_group": "R-3m", "cell": {"a": 7.894, "c": 22.814}, "sites": [["Tl", "9d", 0.5, 0, 0.5], ["Y", "9e", 0.5, 0, 0], ["Hf", "3a", 0, 0, 0], ["S", "6c", 0, 0, 0.2672], ["S", "18h", 0.1568, 0.8432, 0.0635]]}}, "notes_on_the_results": {"notes": ["Through its 6 S, Tl shares edges with 4 Tl, 4 Y and 2 Hf, and corners with 6 Y. Through its 6 S, Y shares edges with 4 Tl, 4 Y and 2 Hf, and corners with 6 Tl. Through its 6 S, Hf shares edges with 6 Tl and 6 Y.", "The formation energy is relative to hcp Tl, hcp Y (ferromagnetic in r²SCAN+rVV10, unlike the real metal; the moments lower that metal by about 40 meV per Y atom), hcp Hf and orthorhombic S₈.", "No moments survive from a start with parallel spins.", "The band gap is direct, at the zone-boundary point k = (0, 0, 1.5). Here k is in the reciprocal axes of the conventional cell."], "on_the_method": {"known_error": "On compounds with a large volume per atom in our tests, it missed measured formation enthalpies by 0.06 eV per atom and volumes by 1.7% on average. Its competing phases and elements may have used any of our builds. Put on one zero, their energies agreed within 0.13 meV per atom in nine of ten, but about one magnetic run in fifty ended in another state."}}, "run_times": {"relaxation_and_ground_state": ["The learned potential PET-MAD, first guess at the structure, which DFT may not use (15 atoms): 13 s on 4 vCPUs (Intel Xeon).", "Our DFT code, r²SCAN+rVV10 single point, 2 runs (15 atoms): 6 s (16 k-points) and 8 s (25 k-points, spin-polarised) on 4 vCPUs (AMD EPYC).", "Our DFT code, r²SCAN+rVV10 relaxation (15 atoms, 25 k-points, 6 steps): 29 s on 4 vCPUs (Intel Xeon).", "Our DFT code, r²SCAN+rVV10 relaxation (15 atoms, 100 k-points, 2 steps): 8 s on 16 vCPUs (AMD EPYC).", "Our DFT code, r²SCAN+rVV10 single point with band energies (15 atoms, 25 k-points, bands at 38 k-points): 7 s on 16 vCPUs (AMD EPYC).", "Our DFT code, r²SCAN+rVV10 single point with band energies (15 atoms, 25 k-points, bands at 3 k-points): 6 s on 4 vCPUs (AMD EPYC).", "Our DFT code, r²SCAN+rVV10+SOC single point with band energies (15 atoms, 16 k-points, bands at 9 k-points): 12 s on 16 vCPUs (AMD EPYC).", "Together these used 11 vCPU-minutes."]}}